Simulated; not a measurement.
{"formula": "SrLaFeO4", "space_group": "I4mm", "property": "electric field gradients and quadrupole couplings", "method": {"name": "r²SCAN+U (U = 2.5 eV on Fe)", "program": "dft", "known_error": "In our tests on 74 crystals, none a known magnet or with a U, 83 quadrupole couplings lay typically 10% from the measured ones, but small ones can be far off, and in four salts with nearly degenerate d orbitals Fe's Mössbauer splittings were mostly 1.6 to 3 times too large."}, "notes": ["The gradients are for atoms at rest. Vzz is the tensor's principal value of largest size. A coupling is the size of eQVzz/h, for the isotope's tabulated quadrupole moment Q (Stone, IAEA, INDC(NDS)-0833, 2021). A site's number counts its element's sites in the structure's order.", "The gradients are those of the magnetic state, whose order, uneven filling of the orbitals or slight distortion can give a site a gradient or an asymmetry that the structure's symmetry forbids. Where it makes a site's atoms differ, the largest is given. An NQR line leaves out the hyperfine field of that order, which would split it.", "The remaining notes are on the crystal's structure and ground state.", "In our tests on oxides, the gap in r²SCAN with a U missed measured ones by 0.5 eV on average, and was about as often too wide as too narrow.", "r²SCAN+U can choose the wrong magnetic order, or give one to a crystal that really has none."], "structure": {"cell": {"a": 3.885, "c": 12.613}, "sites": [["Sr", "2a", 0, 0, 0], ["La", "2a", 0, 0, 0.2836], ["Fe", "2a", 0, 0, 0.6361], ["O", "2a", 0, 0, 0.4713], ["O", "2a", 0, 0, 0.8092], ["O", "4b", 0, 0.5, 0.1477]], "relaxed_in": "r²SCAN+U (U = 2.5 eV on Fe)", "starting_structure": "a calculated one from the Materials Project"}, "values": {"sites": {"Sr": {"Vzz_1e21_V_per_m2": -5.77, "asymmetry": 0.0, "isotope": "87Sr", "quadrupole_coupling_size_MHz": 42.6, "highest_NQR_line_MHz": 7.1}, "La": {"Vzz_1e21_V_per_m2": -12.9, "asymmetry": 0.0, "Vzz_axis": "along c (towards a neighbouring O)", "isotope": "139La", "quadrupole_coupling_size_MHz": 64.1, "highest_NQR_line_MHz": 13.7}, "Fe": {"Vzz_1e21_V_per_m2": 5.74, "asymmetry": 0.0}, "O1": {"Vzz_1e21_V_per_m2": 1.19, "asymmetry": 0.0, "isotope": "17O", "quadrupole_coupling_size_MHz": 0.738, "highest_NQR_line_MHz": 0.221}, "O2": {"Vzz_1e21_V_per_m2": -0.71, "asymmetry": 0.0, "isotope": "17O", "quadrupole_coupling_size_MHz": 0.437, "highest_NQR_line_MHz": 0.131}, "O3": {"Vzz_1e21_V_per_m2": 3.53, "asymmetry": 0.25, "isotope": "17O", "quadrupole_coupling_size_MHz": 2.18, "highest_NQR_line_MHz": 0.647}}}, "ground_state": {"method": "r²SCAN+U", "program": "dft", "energy_above_hull_meV_per_atom": 11, "magnetic_order": "antiferromagnetic"}, "notes_on_the_results": {"notes": ["The remaining notes are on the crystal's structure and ground state.", "The crystal lies 11 meV per atom above another structure of this formula, one from our own calculations in space group P4/nmm."]}, "run_times": {"this_property": ["r²SCAN+U single point with electric field gradients (14 atoms, 200 k-points, spin-polarised): 21 s on 16 vCPUs (AMD EPYC)."]}}